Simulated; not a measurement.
{"formula": "NaLi5Sn4", "space_group": "R3m", "property": "Bader charges", "method": {"name": "r²SCAN, with Bader's analysis of the density", "program": "our DFT code", "known_error": "In our tests on over 100 crystals, our DFT code's and VASP's mean charges of an element differed by 0.01 e in the median, and by about 0.3 e at most, in perchlorates, where our DFT code's match a calculation with all the electrons."}, "notes": ["Sites are numbered by element in the order of the structure's list, and are given only where an element's atoms differ by 0.05 e or more.", "A Bader charge is not an oxidation state: in a salt it's usually smaller, and in an alloy it also counts how the atoms share the space.", "Our own script averages the atoms' charges, and gives any maximum of the density on a bond between two like atoms of a non-metal or metalloid to those atoms.", "Electrons between the atoms, as in an electride, count as an atom's unless the density has a maximum there.", "The values leave out spin–orbit coupling."], "structure": {"cell": {"a": 4.955, "c": 31.44}, "sites": [["Na", "3a", 0, 0, 0], ["Li", "3a", 0, 0, 0.1024], ["Li", "3a", 0, 0, 0.3813], ["Li", "3a", 0, 0, 0.4686], ["Li", "3a", 0, 0, 0.5752], ["Li", "3a", 0, 0, 0.6584], ["Sn", "3a", 0, 0, 0.2018], ["Sn", "3a", 0, 0, 0.2908], ["Sn", "3a", 0, 0, 0.7462], ["Sn", "3a", 0, 0, 0.8378]], "relaxed_in": "r²SCAN", "starting_structure": "a calculated one from the Materials Project"}, "values": {"mean_charges_e": {"Na": 0.77, "Li": 0.86, "Sn": -1.27}, "charges_of_unlike_sites_e": {"Sn1": -0.57, "Sn2": -1.81, "Sn3": -2.23, "Sn4": -0.47}, "mean_basin_volumes_Å3": {"Na": 10.4, "Li": 4.3, "Sn": 47.7}}, "ground_state": {"method": "r²SCAN", "program": "our DFT code", "energy_above_hull_meV_per_atom": 98, "magnetic_order": "none"}, "run_times": {"this_property": ["Our DFT code, r²SCAN single point with Bader charges (10 atoms, 400 k-points): 27 s on 4 vCPUs (AMD EPYC)."]}}